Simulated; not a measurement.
{"step": "Rh(acac)(cod)* → Rh(cyclo[CH2CH2CHCHCH2CHCHCH])(acac)* + H*", "covered_by": "Al*, 18 in the cell, or 11.4 a nm²", "abbreviations": {"acac": "acetylacetonate, C5H7O2", "cod": "1,5-cyclooctadiene, C8H12"}, "face": "Rh(111)", "about": "Part of a network of reactions for the thermal atomic layer deposition of Rh on itself. The slab was cut from the crystal at rev-vdW-DF2's lattice (a = 3.811 Å), and is 6.6 Å thick, with its lowest 50% of atoms held. In rev-vdW-DF2's tests of this slab with Cl, CO and an adatom, a finer k-mesh than the energies' moved an energy of adsorption by up to 0.01 eV (0.6%), a wider cell (where the site was the same) by 0.04 eV (2.1%), and more held layers by 0.06 eV (3.0%), where the percentages are of those energies' mean size. The clean slab has no moment in rev-vdW-DF2, but r²SCAN+rVV10 has a magnetic state that is 3 meV an atom lower, which isn't used.", "method": "Plane-wave PAW DFT in our DFT code. rev-vdW-DF2 made the structures and vibrations, from starts that learned potentials proposed, and r²SCAN+rVV10, optB88-vdW and RPBE are single points on those structures. optB88-vdW is close kin to rev-vdW-DF2, so their agreement shows little. RPBE has no dispersion, so it binds large fragments too weakly, to the slab and to each other. A star marks what is adsorbed. Energies are electronic, with no zero-point energy unless they say so. PET-MAD ran with D3 dispersion. The slab is Rh100, with its lowest 50 atoms held, in a cell of 1.57 nm² by 27.5 Å, with a dipole correction. Its k-mesh is 2×2 shifted for structures and 3×3 for energies, which are extrapolated from a Gaussian smearing of 0.2 eV. Each energy had a search for lower electronic states. rev-vdW-DF2's also tested for a magnet, and the other methods have spin only where it found one. In a bond or a structure the slab's atoms are marked (s) and the layer's (l), and z is from the slab's highest atom under the layer alone. Atoms count as bonded within 1.22 times the sum of their covalent radii plus 0.1 Å, and hollows of different stacking aren't told apart. Wavenumbers are with the slab held still, so by the reduced mass the stretch of a bond to one of its atoms is too low, by up to about half where that atom is much the lighter. The layer is held still too, so the stretch of a heavy atom's bond to one of its light atoms can be several times too low. The layer serves as the surface. Its atoms stay near their places in the lowest arrangement found in which all touch the slab, and none of the slab's moves by over about 1.8 Å. Each energy is taken against that layer alone. Whatever the equation names is added to the whole layer. Whether such a layer would form, or last at a process's temperature, isn't tested here. Each reactant and product is at its lowest found, in a cell of its own with the whole layer.", "the_layer_alone_in_rev-vdW-DF2": {"copies_by_their_bonds": {"Al to 3 Rh": 18}, "contacts_of_bonding_length_between_copies": {"Al–Al": 33}}, "search": "The learned potential PET-MAD began 18 scans and 40 guesses with the bonds half made, and refined the lowest. Another search began from a low pose of Rh(acac)(cod)* that DFT had relaxed, and DFT also tried pulling that apart. DFT tried only the lowest few paths, and a lower one may exist. Moves between sites are taken to be faster than the step.", "known_errors": ["Against 15 barriers of small molecules on Ru, Rh, Ir and NiAl, derived from measurements (three are those of functionals that match molecular beams, one of them RPBE), the mean absolute error was 0.41 eV (46% of the mean size) in rev-vdW-DF2, 0.50 (55%) in r²SCAN+rVV10, 0.35 (39%) in optB88-vdW and 0.16 (18%) in RPBE. On average rev-vdW-DF2 put the 7 from the gas 0.56 eV (77%) too low, the 5 splittings on the surface 0.29 eV (31%) too low and the 3 recombinations 0.28 eV (22%) too high. In rev-vdW-DF2, 29 differences between them of over 0.2 eV (0.87 on average) were 58% off, and 86% had the right sign. So rev-vdW-DF2 missed our pass mark (0.2 eV and 25%, with differences under 50% off and 85% right in sign). RPBE met it. Trends between faces are barely tested. No measured case had a halogen, a precursor or a large ligand, or was on Mo or a silicide.", "In all 26 whole reactions that were checked against tabulated enthalpies (of metal halides, carbonyls and RuO₄), all four methods put the way from the gaseous precursor to the film too far uphill, by a mean 1.6 to 1.9 eV a molecule (47% to 57% of the mean size). Their spread doesn't show this error, and how it's shared among the steps is unknown.", "That check is of clean faces. Among spectators only two values were checked, water's binding among O on Ru and CO's barrier to burning among O on Rh (with 0.44 of a layer, against the measured 0.5), and the mean absolute error was 0.18 eV (20% of the mean size) in rev-vdW-DF2, 0.33 (37%) in r²SCAN+rVV10, 0.18 (21%) in optB88-vdW and 0.27 (30%) in RPBE. These are too few for a pass.", "A lower arrangement may exist. A fragment that is no step's reactant has seldom had such a start.", "Of 161 random states and tops on covered faces, a search twice as long from another seed found one lower by over 0.1 eV for 29 (18%), by 1.12 eV at most, and only a higher one for 25. It found one for 1 of the 2 that had none.", "In 14 random cases with no spin in the narrower cells, VASP's r²SCAN+rVV10 gave the saddles' heights over their two ends within 0.008 eV of this program's on average (1.0% of their mean size), and 0.04 eV at worst."], "outcome": "The top is a saddle that was converged on DFT's forces, with a negative curvature along its mode. DFT relaxations from its two sides gave the structures before and after it. Those could stop at 0.05 eV/Å, so either may be a shelf and no true minimum.", "top_above_the_reactants_eV": {"covered": {"rev-vdW-DF2": 1.43, "r²SCAN+rVV10": 1.44, "optB88-vdW": 1.43, "RPBE": 1.67, "range": "0.24 eV, 16% of their mean size (0.01 eV without RPBE)"}, "clean": {"rev-vdW-DF2": 0.74, "r²SCAN+rVV10": 0.71, "optB88-vdW": 0.89, "RPBE": 1.06}}, "top_above_the_free_molecule_eV": {"covered": {"rev-vdW-DF2": -2.73, "r²SCAN+rVV10": -3.1, "optB88-vdW": -2.99, "RPBE": -0.15, "range": "2.95 eV, 132% of their mean size (0.37 eV without RPBE)", "signs": "agree"}, "clean": {"rev-vdW-DF2": -1.95, "r²SCAN+rVV10": -2.67, "optB88-vdW": -1.85, "RPBE": 1.56}}, "rise_of_the_top_from_the_clean_face_eV": {"rev-vdW-DF2": -0.78, "r²SCAN+rVV10": -0.44, "optB88-vdW": -1.14, "RPBE": -1.71, "range": "1.27 eV, 125% of their mean size (0.70 eV without RPBE)", "signs": "agree"}, "rates": {"about": "By transition-state theory, at kT/h over the highest in free energy of the top and the two sides, with no tunnelling, diffusion or count of equivalent paths. Where two fragments meet, a constant is per site, and is to be multiplied by both coverages. The adsorbate's atoms vibrate harmonically on a rigid slab, with imaginary modes and those under 50 cm⁻¹ raised to that, which understates the entropy of what is loosely bound. They leave out the layer's own vibrations and the entropy of its arrangements. The products apart have no energy here, so no rise to them is counted.", "°C": [200, 300, 400], "forward": {"rev-vdW-DF2_zero_point_change_to_the_top_eV": -0.27, "rev-vdW-DF2_prefactor_over_the_top_at_300_°C_per_s": "3.5e+12", "log10_rate_constant_per_s": {"rev-vdW-DF2": [0.1, 2.3, 3.9], "r²SCAN+rVV10": [0.0, 2.2, 3.8], "optB88-vdW": [0.0, 2.3, 3.9], "RPBE": [-2.5, 0.2, 2.1], "range": [2.6, 2.1, 1.8], "range_without_RPBE": [0.1, 0.1, 0.1]}}, "from_the_gas": {"about": "Of an ideal gas that is trapped at every collision, and then either leaves or takes this step, on 15 sites a nm².", "collisions_per_site_and_s_at_10_Pa": [4600.0, 4200.0, 3800.0], "log10_chance_per_collision": {"rev-vdW-DF2": [0.0, 0.0, 0.0], "r²SCAN+rVV10": [0.0, 0.0, 0.0], "optB88-vdW": [0.0, 0.0, 0.0], "RPBE": [-2.3, -2.9, -3.3], "range": [2.3, 2.9, 3.3], "range_without_RPBE": [0.0, 0.0, 0.0]}}}, "in_rev-vdW-DF2": {"apart": {"Rh(acac)(cod)*": "Rh to 4 Al; O to 1 Al; C to 1 Al; O to 2 Al"}, "along_the_path": {"before": {"eV_against_the_top_on_the_structures_mesh": -1.43, "parting_C23–H24_Å": 1.11, "bonded": "Rh to 3 Al; O to 2 Al (×2); C to 1 Al (×3)"}, "top": {"eV_against_the_top_on_the_structures_mesh": 0.0, "parting_C23–H24_Å": 1.92, "bonded": "Rh to 3 Al; O to 2 Al (×2); C to 1 Al (×2); H to 1 Al"}, "after": {"eV_against_the_top_on_the_structures_mesh": -0.97, "parting_C23–H24_Å": 3.38, "bonded": "Rh to 3 Al; O to 2 Al (×2); C to 1 Al; H to 2 Al"}}, "at_the_top": {"bonds_to_the_slab_Å": {"Rh1–Al(l)": [2.42, 2.53, 2.57], "O7–Al(l)": [1.87, 1.98], "C10–Al(l)": [2.1], "O15–Al(l)": [1.9, 1.98], "H24–Al(l)": [1.79], "C26–Al(l)": [2.23]}, "own_bonds_Å": {"C2–C6": 1.49, "C6–O7": 1.39, "C6–C8": 1.34, "C8–C10": 1.48, "C10–C11": 1.52, "C10–O15": 1.54, "Rh1–C16": 2.2, "Rh1–C18": 2.28, "C16–C18": 1.39, "C18–C20": 1.52, "C20–C23": 1.5, "C23–C26": 1.41, "Rh1–C28": 2.11, "C26–C28": 1.51, "C28–C30": 1.56, "C16–C33": 1.51, "C30–C33": 1.54}, "bader_charge_e": -4.75, "bader_charges_e": {"Rh1": -0.98, "C2": 0.03, "C6": 0.42, "O7": -1.47, "C8": -0.01, "C10": -0.22, "C11": 0.01, "O15": -1.35, "C16": -0.09, "C18": -0.08, "C20": 0.06, "C23": -0.05, "C26": -0.43, "C28": -0.11, "C30": 0.04, "C33": 0.04}, "work_function_eV": {"the_layer_alone": 4.57, "with_it": 3.5}, "wavenumbers_cm-1": "595i 59 66 70 80 93 106 116 132 144 148 178 193 208 212 219 230 238 245 267 270 323 324 358 368 386 396 444 465 469 517 531 561 572 584 604 665 669 683 715 742 770 797 813 834 843 884 887 908 929 932 963 981 987 1002 1013 1021 1053 1061 1066 1093 1131 1151 1167 1168 1172 1200 1223 1270 1283 1288 1298 1300 1318 1350 1356 1362 1401 1411 1414 1418 1424 1425 1428 1439 1506 1658 2805 2847 2863 2884 2894 2911 2925 2948 2951 2956 2963 2976 2989 2998 3021 3031 3037 3057", "structure_Å": "Rh1 0.00 0.00 3.82; C2 -4.37 -0.16 5.38; H3 -4.54 0.31 6.35; H4 -3.81 -1.10 5.52; H5 -5.35 -0.43 4.93; C6 -3.63 0.75 4.47; O7 -3.41 0.23 3.19; C8 -3.18 1.99 4.74; H9 -3.39 2.39 5.74; C10 -2.39 2.84 3.82; C11 -1.79 4.00 4.59; H12 -1.14 4.64 3.97; H13 -1.20 3.65 5.45; H14 -2.61 4.64 4.97; O15 -1.23 2.01 3.23; C16 0.18 0.65 5.91; H17 -0.72 1.27 6.03; C18 1.27 1.21 5.27; H19 1.17 2.24 4.93; C20 2.71 0.75 5.44; H21 3.36 1.64 5.43; H22 2.82 0.30 6.44; C23 3.26 -0.25 4.47; H24 3.08 1.07 3.09; H25 4.36 -0.27 4.41; C26 2.59 -1.43 4.06; H27 3.25 -2.32 4.16; C28 1.14 -1.66 4.45; H29 0.83 -2.62 4.00; C30 0.95 -1.80 5.99; H31 1.94 -1.90 6.45; H32 0.42 -2.75 6.20; C33 0.16 -0.65 6.67; H34 -0.89 -0.95 6.79; H35 0.54 -0.50 7.70; Al(l) 1.35 0.62 1.90; Al(l) -1.82 0.52 2.07; Al(l) -0.34 -1.68 1.96; Al(l) -4.68 0.34 1.83; Al(l) -3.14 3.32 1.91; Al(l) -0.26 2.96 1.89; Al(l) 3.68 2.22 1.85; Al(l) 2.78 -1.93 1.89"}}, "notes": ["Rh(acac)(cod)* is bound differently on the clean face (Rh to 2 Rh; C to 1 Rh (×3); O to 1 Rh (×2)), so the two faces' values are of unlike states.", "The two faces' tops are bound in unlike ways, so their difference includes a change of path."], "doubts": ["Some of these results are doubtful; see the notes after them."], "notes_on_the_results": {"doubts": ["Rh(acac)(cod)* is 0.21 eV higher in rev-vdW-DF2 in the lowest pose found with no bond past the usual limit."]}, "run_times": ["a search for a fragment's layers with the learned potential PET-MAD (131 atoms): 1,475 s on 16 vCPUs (Intel Xeon).", "anneals by molecular dynamics, and relaxations with a learned potential, and not DFT (118 atoms): 59 s on one shared H100.", "relaxations with a learned potential, and not DFT (118 atoms): 1 s on one shared H100.", "rev-vdW-DF2 relaxation of a slab in our DFT code, 4 runs (118 atoms): 87 to 127 s each on 16 vCPUs (AMD EPYC, Intel Xeon).", "rev-vdW-DF2 single point on a slab in our DFT code, with a search for lower electronic states, 3 runs (118 atoms): 148 to 2,865 s each on 16 vCPUs (Intel Xeon).", "a search for a fragment's poses with the learned potential PET-MAD (153 atoms): 6,097 s on 16 vCPUs (Intel Xeon).", "a search for a step's saddles with the learned potential PET-MAD, 2 runs (153 atoms): 4,141 to 5,681 s each on 16 vCPUs (AMD EPYC).", "rev-vdW-DF2 search for a saddle and its ends in our DFT code, with the learned potential PET-MAD choosing the steps, 4 runs (153 atoms): 3,129 to 6,371 s each on 16 vCPUs (AMD EPYC, Intel Xeon).", "r²SCAN+rVV10 single point on a slab in our DFT code, with a search for lower electronic states, 2 runs (118 to 153 atoms): 591 to 671 s each on 16 vCPUs (Intel Xeon).", "optB88-vdW single point on a slab in our DFT code, with a search for lower electronic states, 2 runs (118 to 153 atoms): 115 to 200 s each on 16 vCPUs (AMD EPYC, Intel Xeon).", "RPBE single point on a slab in our DFT code, with a search for lower electronic states, 2 runs (118 to 153 atoms): 132 to 183 s each on 16 vCPUs (Intel Xeon).", "a run of our DFT code that needed more memory (153 atoms): 901 s on 16 vCPUs (Intel Xeon).", "rev-vdW-DF2 single point on a slab in our DFT code, with a search for lower electronic states (153 atoms): 720 s on 32 vCPUs (Intel Xeon).", "rev-vdW-DF2 force constants of an adsorbate by finite differences in our DFT code, 6 runs (153 atoms): 1,649 to 2,795 s each on 16 vCPUs (Intel Xeon)."]}